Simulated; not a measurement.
{"material": "amorphous SiO₂/largely crystalline HfO₂ with an oxide layer of 50% Tc and 50% Yb", "family": "dipole layers between amorphous silica and largely crystalline hafnia", "design": {"dopant": "Tc", "codopant": "Yb", "share": 50}, "added_cations_1e14_per_cm2": {"Tc": 3.63, "Yb": 3.63}, "method": "Learned potentials made this structure. NEP89 quenched the two films, and PET-MAD relaxed them, and then, with every mass set to 25 u, melted the middle of the stack at 5000 K, held it at 3200 K for 4.5 ps, cooled it to 1400 K in 9 ps and then to 100 K, and relaxed it. r²SCAN in VASP at 420 eV (PAW, Γ point, dipole correction) then relaxed it for up to 12 steps, towards 0.12 eV/Å. Atoms tagged 0 stayed where the potentials put them, and those tagged 2 moved as one body. A threshold shift is the vacuum step of a blank, which is the same stack with a layer of HfO₂, less this stack's. The learned potential is poor for open 4f shells, so it melted Lu in place of Yb, and only the DFT relaxation tells the two apart. There Yb is trivalent, with its 4f electrons held in the core, so their levels are left out of the gap. In trials with Tc alone, no chain of bonds joined the silica to the hafnia in 8 of 11 cells. The shift of such a cell is that of two separate faces with the oxide between them, and not of a bonded gate stack. Our DFT code has no PAW file of Eu, Gd or Yb with 4f in the core, so VASP calculated these cells. The undoped ones are our DFT code's.", "check_against_measurements": "This method missed its check: for six elements, differences between mean shifts were 0.32 V off, where 0.25 was allowed and predicting no change gives 0.44. That supports a large change's direction, and not its size. The other quantities are unchecked. No measured shift was compared for Tc. No measured shift was compared for Yb.", "limits": "There is no silicon channel, gate metal or fixed charge, and the layer was put at the interface by hand. The potentials have no explicit long-range electrostatics. PET-MAD's energies favour large dipoles more than r²SCAN's do, so it probably exaggerates differences between layers. The slab's free faces can set its gap. The melt's height is fixed by an assumed volume for each oxide, which the added thickness mostly repeats.", "note": "This is one small glass. Its step scatters from glass to glass by 0.6 to 1.2 V, depending on the layer, so only the mean of many is a prediction. A state's shares are of its weight inside VASP's PAW spheres, and another division would give other shares.", "zero_of_the_shifts": "The blank only adds HfO₂ to HfO₂, which should shift nothing, yet its vacuum step lies 0.26 ± 0.05 V from that of the stack with no layer, for an unknown cause. So the zero of these shifts is unsure by about that much, and those from the blank were mostly more negative than the measured ones.", "r2SCAN": {"vacuum_step_hafnia_less_silica_eV": -2.782, "slab_gap_eV": 0.372, "highest_filled_state_shares": {"O": 0.23, "Si": 0.0, "Hf": 0.03, "Tc": 0.7, "Yb": 0.03}, "lowest_empty_state_shares": {"O": 0.34, "Si": 0.0, "Hf": 0.02, "Tc": 0.59, "Yb": 0.06}, "threshold_shift_V": 1.087, "largest_force_left_eV_per_angstrom": 0.983, "dopants": {"Tc": {"effective_coordination_number": 3.75, "oxygen_bond_angstrom": 1.748, "share_of_its_oxygens_on_Si": 0.07, "share_of_its_oxygens_on_Hf": 0.27}, "Yb": {"effective_coordination_number": 5.12, "oxygen_bond_angstrom": 2.178, "share_of_its_oxygens_on_Si": 0.5, "share_of_its_oxygens_on_Hf": 0.33}}, "Si_O_Si_bridges": 41, "oxygens_on_one_Si": 14, "O_O_bonds": 1}, "structure_from_the_learned_potentials": {"cell_angstrom": [10.5, 10.5, 31.0], "elements": "O O O O O Si Si O O O O O O O Si O O Si O O O Si Si Si Si O O Si O O O Si O Si O O O O O O O Si O O O Si O Si O O Si Si O O Si O Si O O Si Si O O O Si O Si O O Si O Si O O O O Hf Hf O Hf Hf O O O O O O O O Hf O O Hf Hf O Hf O Hf Hf O O O Hf O Hf Hf O Hf O Hf O O O O Hf O Hf Hf O Hf O Hf O Hf O O O O O O O O O O O O O O O Hf Hf Hf O O O O O Tc Tc O O Yb O Yb Yb O O O Tc O Tc O O O O O O O O O O Yb", "tags": "0001000011000001111000010111010011111001001001101011111011010011100111102112122122111112222121222111112112221121221212221112111222121122212121121111111111111111111111111111", "positions_angstrom": [[8.595, 2.858, 5.344], [7.49, 2.323, 7.655], [4.572, 2.184, 7.939], [4.298, 9.098, 10.625], [8.938, 7.068, 8.596], [7.246, 3.088, 6.246], [4.482, 1.883, 6.35], [7.182, 4.684, 6.528], [4.337, 2.324, 13.178], [2.522, 1.837, 9.535], [0.291, 10.341, 8.009], [3.583, 8.041, 5.893], [9.866, 8.601, 6.303], [5.073, 6.066, 6.457], [10.054, 2.414, 5.947], [10.014, 4.707, 11.998], [2.014, 5.569, 12.162], [3.937, 2.769, 9.379], [3.231, 1.937, 15.689], [5.875, 2.416, 5.666], [7.478, 7.368, 6.494], [3.532, 6.531, 6.497], [8.811, 2.454, 8.577], [4.705, 9.497, 12.167], [6.568, 6.095, 7.031], [8.552, 4.122, 9.108], [1.784, 8.734, 10.238], [3.062, 2.42, 14.142], [2.935, 6.519, 8.017], [3.561, 4.369, 9.631], [10.207, 0.818, 5.609], [3.209, 9.513, 6.48], [2.998, 0.639, 10.216], [0.505, 8.754, 11.232], [5.418, 6.474, 18.164], [1.864, 1.386, 13.609], [9.022, 1.191, 9.528], [2.65, 5.409, 5.683], [6.499, 6.269, 8.652], [4.975, 2.39, 10.549], [4.184, 0.282, 6.105], [2.167, 3.931, 6.224], [1.076, 5.637, 9.846], [8.343, 9.506, 8.122], [10.048, 2.59, 7.557], [8.01, 5.776, 9.308], [1.598, 9.764, 15.117], [9.527, 10.202, 9.019], [7.805, 5.941, 10.852], [0.786, 3.398, 5.521], [2.673, 5.484, 13.605], [1.908, 10.252, 13.55], [9.814, 9.435, 10.389], [5.616, 0.336, 12.148], [0.581, 5.724, 11.434], [2.064, 4.099, 7.858], [3.049, 9.566, 9.682], [3.36, 9.742, 13.068], [1.741, 9.798, 5.885], [5.496, 6.792, 13.644], [8.673, 8.107, 7.327], [3.147, 9.31, 8.083], [0.1, 7.274, 11.667], [5.438, 8.226, 12.879], [3.219, 8.748, 18.313], [3.262, 2.797, 5.819], [2.335, 5.307, 8.929], [6.868, 6.029, 13.619], [6.818, 2.827, 12.35], [5.493, 1.996, 12.054], [5.069, 7.103, 15.309], [0.245, 10.005, 6.419], [4.016, 2.781, 25.589], [5.093, 2.822, 22.042], [5.104, 4.46, 20.019], [1.574, 2.78, 25.649], [8.941, 0.999, 21.477], [2.723, 4.53, 25.224], [9.223, 8.029, 23.635], [1.187, 9.812, 20.254], [0.135, 6.279, 24.125], [9.264, 9.785, 25.585], [5.156, 6.192, 21.934], [8.764, 3.444, 14.524], [3.164, 7.7, 17.101], [5.098, 9.876, 21.918], [10.354, 2.683, 21.876], [9.263, 2.784, 25.588], [6.822, 2.782, 25.642], [2.722, 1.03, 25.223], [6.503, 1.032, 23.824], [7.841, 2.75, 21.863], [7.969, 4.531, 25.216], [3.731, 4.575, 21.526], [1.574, 9.778, 25.648], [0.137, 2.781, 24.119], [9.226, 1.038, 23.631], [1.215, 2.843, 20.31], [3.703, 1.036, 21.544], [4.533, 9.593, 18.596], [1.153, 6.092, 18.121], [7.992, 7.056, 18.771], [2.722, 8.028, 25.225], [2.234, 1.075, 20.083], [1.152, 6.244, 20.286], [5.385, 6.282, 24.115], [6.499, 4.532, 23.825], [7.97, 8.031, 25.217], [7.318, 8.07, 16.208], [6.362, 2.831, 20.469], [3.975, 1.032, 23.637], [0.579, 4.398, 16.066], [6.823, 6.282, 25.64], [4.016, 9.784, 25.594], [9.092, 8.06, 21.549], [3.974, 8.036, 23.638], [3.961, 8.047, 21.529], [7.972, 1.032, 25.214], [1.251, 1.031, 23.833], [0.138, 9.779, 24.118], [10.389, 6.261, 21.973], [8.98, 4.532, 21.482], [9.716, 6.998, 16.598], [5.385, 2.781, 24.116], [2.6, 9.685, 21.682], [2.629, 6.375, 21.677], [2.595, 2.847, 21.799], [1.249, 4.532, 23.838], [1.576, 6.279, 25.656], [4.019, 6.282, 25.592], [10.372, 9.856, 21.953], [6.824, 9.782, 25.643], [1.898, 9.754, 18.088], [8.561, 0.728, 14.049], [9.22, 4.538, 23.632], [3.972, 4.536, 23.635], [9.264, 6.281, 25.596], [7.46, 9.571, 18.392], [1.251, 8.026, 23.836], [6.136, 9.951, 19.86], [5.384, 9.783, 24.119], [6.374, 6.11, 20.1], [0.008, 8.045, 20.063], [6.501, 8.033, 23.826], [1.992, 6.507, 14.662], [4.237, 5.832, 13.323], [2.375, 4.541, 19.922], [1.576, 4.497, 17.392], [4.793, 5.927, 16.637], [3.277, 4.922, 16.891], [2.691, 8.02, 19.739], [1.303, 7.798, 16.039], [7.577, 1.285, 19.798], [8.754, 0.686, 18.099], [7.942, 4.643, 12.425], [5.063, 1.248, 20.041], [9.7, 9.392, 17.302], [7.899, 6.417, 21.46], [8.753, 1.9, 15.215], [10.197, 0.87, 19.793], [8.508, 8.001, 17.368], [1.414, 2.808, 18.117], [7.606, 4.406, 19.937], [5.819, 4.69, 16.179], [10.393, 4.547, 20.06], [5.62, 8.001, 20.299], [0.779, 9.643, 12.574], [7.879, 9.652, 21.242], [10.172, 1.522, 16.265], [7.551, 1.732, 16.478], [2.55, 3.954, 14.156], [1.754, 0.908, 16.628]]}, "structure_after_r2SCAN": {"cell_angstrom": [10.5, 10.5, 31.0], "elements": "O O O O O Si Si O O O O O O O Si O O Si O O O Si Si Si Si O O Si O O O Si O Si O O O O O O O Si O O O Si O Si O O Si Si O O Si O Si O O Si Si O O O Si O Si O O Si O Si O O O O Hf Hf O Hf Hf O O O O O O O O Hf O O Hf Hf O Hf O Hf Hf O O O Hf O Hf Hf O Hf O Hf O O O O Hf O Hf Hf O Hf O Hf O Hf O O O O O O O O O O O O O O O Hf Hf Hf O O O O O Tc Tc O O Yb O Yb Yb O O O Tc O Tc O O O O O O O O O O Yb", "tags": "0001000011000001111000010111010011111001001001101011111011010011100111102112122122111112222121222111112112221121221212221112111222121122212121121111111111111111111111111111", "positions_angstrom": [[8.595, 2.858, 5.344], [7.49, 2.323, 7.655], [4.572, 2.184, 7.939], [4.579, 8.936, 10.374], [8.938, 7.068, 8.596], [7.246, 3.088, 6.246], [4.482, 1.883, 6.35], [7.182, 4.684, 6.528], [5.038, 2.172, 13.046], [2.721, 1.837, 9.81], [0.291, 10.341, 8.009], [3.583, 8.041, 5.893], [9.866, 8.601, 6.303], [5.073, 6.066, 6.457], [10.054, 2.414, 5.947], [10.434, 4.774, 12.092], [2.307, 6.043, 12.145], [4.059, 2.794, 9.397], [3.816, 2.276, 15.42], [5.875, 2.416, 5.666], [7.478, 7.368, 6.494], [3.532, 6.531, 6.497], [8.811, 2.454, 8.577], [5.165, 9.408, 11.816], [6.568, 6.095, 7.031], [8.558, 4.096, 9.196], [1.961, 8.737, 10.253], [3.676, 2.453, 13.803], [2.935, 6.519, 8.017], [3.563, 4.366, 9.65], [10.207, 0.818, 5.609], [3.209, 9.513, 6.48], [3.37, 0.558, 10.234], [0.683, 8.854, 11.221], [6.323, 6.585, 17.786], [2.499, 1.366, 13.398], [9.007, 1.183, 9.52], [2.65, 5.409, 5.683], [6.499, 6.269, 8.652], [5.263, 2.511, 10.436], [4.184, 0.282, 6.105], [2.167, 3.931, 6.224], [1.15, 5.723, 9.886], [8.343, 9.506, 8.122], [10.048, 2.59, 7.557], [8.031, 5.798, 9.292], [2.349, 9.792, 14.922], [9.527, 10.202, 9.019], [7.958, 6.026, 10.841], [0.786, 3.398, 5.521], [3.208, 5.555, 13.372], [2.479, 10.232, 13.34], [9.962, 9.518, 10.408], [6.06, 0.242, 11.692], [0.825, 5.918, 11.483], [2.064, 4.099, 7.858], [3.234, 9.514, 9.652], [3.875, 9.63, 12.809], [1.741, 9.798, 5.885], [6.087, 6.78, 13.228], [8.673, 8.107, 7.327], [3.147, 9.31, 8.083], [0.204, 7.405, 11.716], [6.049, 8.205, 12.479], [4.283, 8.758, 17.842], [3.262, 2.797, 5.819], [2.335, 5.307, 8.929], [7.38, 5.902, 13.36], [7.398, 2.604, 12.007], [6.001, 1.892, 11.749], [5.796, 7.155, 14.893], [0.245, 10.005, 6.419], [5.121, 2.812, 24.981], [6.212, 2.851, 21.464], [6.195, 4.468, 19.462], [2.68, 2.812, 25.042], [10.044, 1.028, 20.886], [3.829, 4.561, 24.616], [10.329, 8.061, 23.027], [2.25, 9.837, 19.724], [1.241, 6.31, 23.517], [10.37, 9.816, 24.977], [6.252, 6.207, 21.376], [9.264, 3.378, 14.23], [4.179, 7.701, 16.656], [6.196, 9.929, 21.342], [11.462, 2.681, 21.242], [10.369, 2.816, 24.98], [7.928, 2.813, 25.034], [3.828, 1.061, 24.615], [7.609, 1.064, 23.216], [8.944, 2.766, 21.277], [9.075, 4.563, 24.608], [4.819, 4.608, 20.956], [2.68, 9.81, 25.04], [1.242, 2.813, 23.511], [10.332, 1.069, 23.024], [2.319, 2.971, 19.653], [4.758, 1.093, 20.946], [5.571, 9.617, 18.164], [2.12, 6.062, 17.514], [8.972, 6.95, 18.218], [3.828, 8.06, 24.617], [3.257, 1.121, 19.505], [2.256, 6.27, 19.697], [6.49, 6.314, 23.507], [7.605, 4.564, 23.217], [9.076, 8.062, 24.609], [8.146, 8.01, 15.735], [7.454, 2.854, 19.906], [5.081, 1.064, 23.03], [1.165, 4.113, 15.475], [7.929, 6.314, 25.033], [5.122, 9.816, 24.987], [10.188, 8.077, 20.972], [5.08, 8.067, 23.03], [5.031, 8.072, 20.96], [9.078, 1.064, 24.607], [2.357, 1.062, 23.226], [1.244, 9.811, 23.51], [11.497, 6.32, 21.401], [10.068, 4.572, 20.906], [10.534, 6.903, 15.986], [6.491, 2.813, 23.508], [3.717, 9.731, 21.102], [3.734, 6.419, 21.139], [3.716, 2.875, 21.191], [2.355, 4.564, 23.23], [2.682, 6.311, 25.048], [5.124, 6.314, 24.984], [11.475, 9.875, 21.397], [7.929, 9.814, 25.035], [2.903, 9.701, 17.621], [9.393, 0.744, 13.47], [10.326, 4.569, 23.025], [5.078, 4.567, 23.027], [10.37, 6.312, 24.988], [8.491, 9.459, 17.898], [2.357, 8.057, 23.228], [7.211, 9.979, 19.374], [6.49, 9.814, 23.511], [7.434, 6.123, 19.587], [1.084, 8.074, 19.483], [7.606, 8.064, 23.218], [2.698, 6.224, 14.815], [4.728, 5.939, 12.981], [3.467, 4.626, 19.43], [2.448, 4.574, 16.408], [5.757, 6.008, 16.247], [4.413, 4.883, 16.425], [3.757, 8.003, 19.238], [2.118, 7.896, 15.959], [8.653, 1.286, 19.232], [9.778, 0.548, 17.562], [8.353, 4.482, 12.122], [6.149, 1.286, 19.488], [10.716, 9.228, 16.771], [9.004, 6.45, 20.897], [9.495, 1.79, 14.749], [11.225, 0.735, 19.182], [9.397, 7.904, 16.816], [2.278, 2.941, 17.583], [8.681, 4.441, 19.404], [6.958, 4.952, 15.774], [11.472, 4.622, 19.526], [6.749, 8.033, 19.828], [1.176, 9.729, 12.524], [8.984, 9.687, 20.705], [10.942, 1.475, 15.789], [8.32, 1.385, 15.962], [3.119, 3.941, 13.542], [2.538, 1.036, 16.362]]}, "run_times": ["melt and quench of 2 cells with the learned potential PET-MAD, 64 runs (172 atoms): 3,918 to 6,129 s each on 4 vCPUs (AMD EPYC).", "r²SCAN relaxation in VASP, 125 runs (172 atoms): 1,512 to 23,569 s each on 16 vCPUs (AMD EPYC, Intel Xeon).", "HSE06 single point in VASP, 4 runs (172 atoms): 1,584 to 2,868 s each on 16 vCPUs (AMD EPYC).", "r²SCAN relaxation in VASP, with no result as it passed its time limit, 2 runs: 24,004 s each on 16 vCPUs (AMD EPYC)."]}